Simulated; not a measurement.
{"material": "amorphous In₄₉Zn₂₆Sn₂₅ oxide", "family": "amorphous oxide semiconductors", "design": {"base": "In", "second": "Zn", "second_percent": 26, "third": "Sn", "third_percent": 25, "fourth": null, "fourth_percent": 0}, "nominal_atomic_percent": {"In": 19.64, "O": 59.92, "Sn": 10.02, "Zn": 10.42}, "method": "The learned potential PET-MAD-S 1.6 cooled 6 melts of about 102 atoms (starting temperature 3400 to 4300 K) at 75 to 96 K/ps, with its pressure corrected to DFT's, to 45% of their starting temperature, and then to 300 K in a few ps. r²SCAN+rVV10 then relaxed each glass's atoms and volume at 0 K. Springs kept the hot anions from pairing. So fast a quench leaves more disorder than a real glass has, and the composition may really crystallise or unmix. VASP then calculated the cells in r²SCAN+rVV10 at one k-point, without spin. A cell counts as relaxed if no force is over 0.15 eV/Å. A learned potential proposes how the ions follow a strain or a field, and directions in which it slides are pinned. That can leave one cell's modulus a fifth too high. The moduli are Voigt's averages, an upper bound. Neighbours are counted within 1.32 times the cation's usual distance to its three nearest anions, and their means are over the cations. The mean bond length averages each kind of bond's median. The formation energy is from the elements' crystals and molecules, whose runs had their own cutoff and k-meshes, with no correction. The electrons' responses are plain r²SCAN's. ε∞ is from our DFT code, by perturbation theory on a 3×3×3 mesh, with the cells as VASP had relaxed them. The ions' part of κ is VASP's, with Born charges from a finite field at one k-point. The spectrum is VASP's, of independent electrons on a 3×3×3 mesh, with the empty bands raised by HSE06's shift. Tauc's line is fitted where α is 30,000 to 200,000 per cm, and no gap is given where it ends well below the cells' lowest transitions. The index is at 633 nm, from our DFT code's ε∞, with that spectrum's dispersion.", "check_against_measurements": {"summary": "Against measurements on dense films and bulk glasses of oxides and oxynitrides, this method's mean error, and its root-mean-square error in a change, were: density 1% low and 5% (45 cases); Young's modulus 18% low and 21% (29 cases); index 1% high and 3% (34 cases); dielectric constant κ 3% low and 37% (76 cases); Tauc gap 13% low and 23% (31 cases, and 1 with no value). Over amorphous materials of all sorts, they were 1% high and 2% for 50 bond lengths, and 1% high and 13% for 53 coordination numbers. No formation energy or thermal conductivity was compared. Those cases had ε∞ from VASP's finite field at one k-point, so the index and κ with our DFT code's ε∞ haven't been compared with measurements.", "properties": {"density": {"bar": "met", "least_change_taken_as_resolved": "12%"}, "Young's modulus": {"bar": "missed, with an error in a change of 21% (23% among films), against a bar of 11% and 64% for predicting no change", "least_change_taken_as_resolved": "26%"}, "refractive index": {"bar": "missed, with an error in a change of 4.1% among films, against a bar of 3.5% and 19% for predicting no change", "least_change_taken_as_resolved": "7%"}, "dielectric constant κ": {"bar": "missed, with an error in a change of 37% (45% among films), against a bar of 15% and 90% for predicting no change", "least_change_taken_as_resolved": "57%"}, "mean bond length": {"bar": "missed, with an error in a change of 2.7% among films, against a bar of 2% and 22% for predicting no change", "least_change_taken_as_resolved": "4%"}, "mean coordination number": {"bar": "missed, with an error in a change of 13% (15% among films), against a bar of 10% and 69% for predicting no change", "least_change_taken_as_resolved": "17%"}}}, "density_g_per_cm3": {"mean": 6.535, "standard_error": 0.045, "cells": 6}, "youngs_modulus_gpa": {"mean": 105.98, "standard_error": 2.98, "cells": 6}, "refractive_index": {"mean": 2.184, "standard_error": 0.015, "cells": 4}, "static_dielectric_constant": {"mean": 15.129, "standard_error": 0.734, "cells": 4}, "mean_coordination": {"mean": 5.336, "standard_error": 0.025, "cells": 6}, "mean_bond_length_angstrom": {"mean": 2.094, "standard_error": 0.001, "cells": 6}, "formation_energy_ev_per_atom": {"mean": -1.725, "standard_error": 0.005, "cells": 6}, "reuss_lower_bound_on_youngs_modulus_gpa": 94.118, "neighbours": {"In": {"O": {"number": 5.642, "median_distance_angstrom": 2.152}}, "O": {"In": {"number": 1.855, "median_distance_angstrom": 2.152}, "Sn": {"number": 0.964, "median_distance_angstrom": 2.063}, "Zn": {"number": 0.748, "median_distance_angstrom": 1.99}}, "Sn": {"O": {"number": 5.77, "median_distance_angstrom": 2.063}}, "Zn": {"O": {"number": 4.333, "median_distance_angstrom": 1.99}}}, "notes_on_the_results": {"remarks": ["HSE06's highest filled and lowest empty levels at Γ, which may be a defect's, lie 2.04, 1.91, 1.98, 2.27 eV apart in the cells. It puts the six levels on each side of the gap 1.14 eV further apart, on average, than r²SCAN does.", "No Tauc gap is given, since the fitted line ends below the cells' lowest transitions.", "The cells' own indices are 2.161, 2.208, 2.211, 2.155, and those cells' mean density is 6.518 g/cm³.", "These cells' mean spectrum absorbs at the index's wavelength (α is about 2,000 cm⁻¹), so that figure is the real part."]}, "run_times": ["r²SCAN response to a field in our DFT code, 4 runs (100 to 102 atoms): 28 to 35 s each on one H100."]}